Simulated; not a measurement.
{"formula": "CoPa2ZrS5", "space_group": "Cmc2_1", "property": "relaxed structure and formation energy", "method": {"name": "r²SCAN", "program": "dft", "known_error": "On compounds of Pa to Cm in our tests, with or without rVV10, it missed over 50 measured formation enthalpies by 0.07 to 0.08 eV per atom and 147 volumes by 2.2% on average. Its competing phases and elements may have used any of our builds. Put on one zero, their energies agreed within 0.13 meV per atom in nine of ten, but about one magnetic run in fifty ended in another state."}, "notes": ["A learned potential took the relaxation's first steps, and DFT finished it. No distortion of lower symmetry was looked for, except any that an order of spins or orbitals brings, so the crystal may be unstable against one.", "The values with spin–orbit coupling rest on a further run, with no atom moved and the spins started along c. All the others leave it out. With Pa to Cm we haven't tested the coupling's effect on the formation energy against measurement, and it can differ much between functionals and between programs.", "The hull is built from a list of measured and predicted phases of these elements, in the same method. Most of those were relaxed by a learned potential and then loosely by DFT, which in a few left the potential's cell as it was.", "In our tests the cohesive energies of 22 transition metals missed by 0.4 eV per atom on average, and a compound carries its elements' errors in proportion.", "In our tests the cohesive energies of Th to Cm missed by up to 1 eV per atom.", "The states at the Fermi level are averaged over about 0.1 eV.", "A label such as Pa1 counts that element's sites, in the structure's order.", "Our list of phases has no other structure of this formula, so none was compared.", "Few compounds of Pa have been made, so a missing competing phase is likelier than usual.", "A partly filled 5f shell has several states in r²SCAN, and a calculation can end in one that is up to 0.1 eV per atom above the lowest, with another gap and another ranking of the magnetic orders. In our tests, r²SCAN's volumes for metals with moments on uranium, plutonium or americium ran from 6% too small to 15% too large.", "Protactinium has no stable isotope, so this crystal is radioactive.", "DFT can miss strong correlation in the 5f bands of protactinium, so the real states at the Fermi level may be quite different.", "r²SCAN can give a metal moments that are too large, or that the real one lacks, and can choose the wrong order.", "r²SCAN puts the magnetic metals Cr, Fe and Co too low in energy beside many of their compounds, so this crystal's energy above the hull may be too high."], "caution": "Some of these results are doubtful; see the notes after them.", "structure": {"cell": {"a": 3.638, "b": 16, "c": 11.545}, "sites": [["Co", "4a", 0, 0.0582, 0], ["Pa", "4a", 0, 0.3809, 0.2858], ["Pa", "4a", 0, 0.3914, 0.9316], ["Zr", "4a", 0, 0.3279, 0.6026], ["S", "4a", 0, 0.0037, 0.3352], ["S", "4a", 0, 0.1612, 0.605], ["S", "4a", 0, 0.1881, 0.9468], ["S", "4a", 0, 0.1948, 0.2679], ["S", "4a", 0, 0.4859, 0.5986]], "relaxed_in": "r²SCAN", "before_relaxation": {"source": "a calculated one from the Alexandria database", "space_group": "Cmc2_1", "cell": {"a": 3.664, "b": 15.86, "c": 11.461}, "sites": [["Co", "4a", 0, 0.0576, 0], ["Pa", "4a", 0, 0.3822, 0.2836], ["Pa", "4a", 0, 0.3918, 0.9303], ["Zr", "4a", 0, 0.3249, 0.6017], ["S", "4a", 0, 0.0045, 0.3328], ["S", "4a", 0, 0.1573, 0.6036], ["S", "4a", 0, 0.1894, 0.9435], ["S", "4a", 0, 0.1956, 0.2677], ["S", "4a", 0, 0.4853, 0.5991]]}}, "values": {"formation_energy_eV_per_atom": -1.64, "energy_above_hull_meV_per_atom": 59, "cohesive_energy_eV_per_atom": 5.86, "band_gap_eV": 0.0, "states_at_fermi_level_per_eV_per_atom": 0.39, "unenhanced_sommerfeld_coefficient_mJ_per_K2_per_mol_of_atoms": 0.92, "density_g_per_cm3": 7.64, "volume_Å3_per_atom": 18.67, "magnetic_order": "antiferromagnetic", "kind_of_order_is_decided_in_this_method": false, "net_moment_μB_per_formula_unit": 0.0, "formation_energy_with_spin_orbit_eV_per_atom": -1.641, "band_gap_with_spin_orbit_eV": 0.0, "states_at_fermi_level_with_spin_orbit_per_eV_per_atom": 0.47, "dimensions_of_bonding": 3, "is_polar": true, "nearest_neighbours_Å": {"Co–S": 2.15, "Zr–S": 2.53, "Pa–S": 2.71}, "neighbours": {"Co": "4 S (1 at 2.15, 1 at 2.17 and 2 at 2.26 Å), 2 Zr at 2.83 Å and 4 Pa (2 at 3.22 and 2 at 3.32 Å) [CoS₄ tetrahedron, angles 101 to 116°]", "Pa1": "8 S at 2.74 to 3.03 Å and 2 Co at 3.22 Å", "Pa2": "8 S at 2.71 to 3.26 Å, 2 Co at 3.32 Å and 2 Pa at 3.64 Å", "Zr": "6 S at 2.53 to 2.67 Å and 2 Co at 2.83 Å [ZrS₆ octahedron, angles 82 to 99°]", "S1": "1 Co at 2.15 Å and 4 Pa (2 at 2.71 and 2 at 2.74 Å)", "S2": "1 Zr at 2.67 Å and 4 Pa (2 at 2.83 and 2 at 2.85 Å)", "S3": "1 Co at 2.17 Å, 2 Zr at 2.57 Å and 3 Pa (2 at 2.83 and 1 at 3.26 Å)", "S4": "2 Zr at 2.66 Å (86° apart) and 3 Pa (2 at 2.96 and 1 at 2.99 Å)", "S5": "2 Co at 2.26 Å (107° apart), 1 Zr at 2.53 Å and 2 Pa at 2.75 and 3.03 Å"}, "shortest_distances_of_other_pairs_Å": {"Co–Co": 3.64, "Zr–Zr": 3.64, "Pa–Zr": 3.75}, "lowest_mixture_of_other_formulas": [{"formula": "Pa7S12", "space_group": "P-6", "share_of_atoms": 0.528, "formation_energy_eV_per_atom": -1.924, "structure_is_by_analogy": true}, {"formula": "PaZr4S8", "space_group": "R-3m", "share_of_atoms": 0.361, "formation_energy_eV_per_atom": -1.894, "structure_is_from": "Alexandria"}, {"formula": "Co", "share_of_atoms": 0.111}], "energy_above_that_mixture_meV_per_atom": 59}, "notes_on_the_results": {"notes": ["Through its 4 S, Co shares edges with 4 Pa and 2 Zr, and corners with 2 Co (Co–S–Co 107°) and 3 Pa. Through its 8 S, Pa1 shares faces with 3 Pa, edges with 2 Co, 3 Pa and 3 Zr, and corners with 2 Co, 4 Pa and 3 Zr. Through its 8 S, Pa2 shares faces with 3 Pa, edges with 2 Co, 3 Pa and 3 Zr, and corners with 1 Co, 4 Pa and 3 Zr. Through its 6 S, Zr shares edges with 2 Co, 6 Pa and 2 Zr, and corners with 6 Pa.", "The formation energy is relative to ferromagnetic fcc Co (lower in r²SCAN than its usual form), tetragonal Pa, ω-Zr (lower in r²SCAN than its usual form) and orthorhombic S₈.", "The moments on protactinium are the spins alone, without the orbital moment, which opposes the spin and is usually as large or larger. The real moments on protactinium, and their order, may be quite different, and in many such metals they vanish.", "The magnetic order is undecided, since the lowest states are too close to rank with confidence."]}, "run_times": {"relaxation_and_ground_state": ["The learned potential PET-OMat, first guess at the structure, which DFT may not use (18 atoms): 8 s on 4 vCPUs (AMD EPYC).", "r²SCAN single point (18 atoms, 40 k-points, spin-polarised): 5.7 min on 4 vCPUs (Intel Xeon).", "r²SCAN relaxation, 3 runs (18 atoms, 120 k-points, spin-polarised): from 12 min to 19 min (both of those: 9 steps) on 16 vCPUs (Intel Xeon), summing to 46 min.", "r²SCAN single point (18 atoms, 120 k-points, light settings): 43 s on 4 vCPUs (Intel Xeon).", "r²SCAN single point, 50 runs (spin-polarised): from 12 s (18 atoms, 120 k-points, light settings) to 5.2 min (36 atoms, 72 k-points, light settings) on 16 vCPUs, summing to 72 min.", "r²SCAN relaxation, 5 runs (18 atoms, spin-polarised): from 60 s (120 k-points, 8 steps) to 7.2 min (375 k-points, 5 steps) on 16 vCPUs, summing to 18 min.", "r²SCAN single point with band energies (18 atoms, 375 k-points, bands at 201 k-points, spin-polarised): 2.8 min on 16 vCPUs (Intel Xeon).", "r²SCAN single point with density of states (18 atoms, 81 k-points, 648-point k-mesh for the density of states, spin-polarised): 37 s on 16 vCPUs (AMD EPYC).", "r²SCAN+SOC single point with density of states (18 atoms, 81 k-points, 648-point k-mesh for the density of states): 3.8 min on 16 vCPUs (Intel Xeon).", "Together these used 39 vCPU-hours."]}}